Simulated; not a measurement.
{"formula": "MnMoN2", "space_group": "Pbcm", "property": "refractive index and optical absorption", "method": {"name": "r²SCAN by independent particles, moved to HSE06's gap, without excitons, local fields, phonons or spin–orbit coupling", "program": "dft", "known_error": "We have no test on magnets, and in our tests on 54 other crystals with direct gaps over 1.2 eV, it missed the refractive index measured below the gap by 3% on average."}, "notes": ["The onsets share the error of HSE06's gap. In our tests on 44 magnetic insulators of 3d metals, HSE06 missed the measured gap, mostly an edge of absorption, by 0.7 eV on average, and was usually too wide.", "The remaining notes are on the crystal's structure and ground state.", "r²SCAN can choose the wrong magnetic order, or give one to a crystal that really has none."], "caution": "Some of these results are doubtful; see the notes after them.", "structure": {"cell": {"a": 2.896, "b": 5.037, "c": 11.014}, "sites": [["Mn", "4c", 0.2117, 0.25, 0], ["Mo", "4d", 0.2504, 0.2491, 0.25], ["N", "8e", 0.2526, 0.5838, 0.6319]], "relaxed_in": "r²SCAN", "starting_structure": "a calculated one from the Materials Project"}, "values": {"refractive_index_at_long_wavelengths": 3.78, "electronic_permittivity": 14.3, "refractive_index_at_589_nm": 4.7, "refractive_index_at_589_nm_by_polarisation": {"along a": 4.89, "along b": 4.87, "along c": 4.31}, "birefringence_at_long_wavelengths": 0.285, "birefringence_at_589_nm": 0.584, "abbe_number": null, "onset_of_direct_absorption_at_1_per_μm_eV": 1.8, "onset_above_band_gap_eV": 0.56, "onset_of_direct_absorption_at_10_per_μm_eV": 2.16, "direct_absorption_at_589_nm_per_μm": 8.6, "efficiency_of_an_ideal_solar_cell_0.5_μm_thick_by_direct_absorption_percent": 17.9}, "ground_state": {"method": "r²SCAN", "program": "dft", "energy_above_hull_meV_per_atom": 0, "magnetic_order": "antiferromagnetic"}, "notes_on_the_results": {"notes": ["Every transition is moved up by 0.99 eV, which makes the least direct gap 1.65 eV, as in HSE06. The band gap in HSE06 is 1.24 eV, and without phonons nothing is absorbed between the two.", "The transition across r²SCAN's least direct gap is weak: its Kane energy 2|p|²/m is 0.14 eV, as a mean over polarisations (0.00 along a, 0.00 along b and 0.43 along c). The first transition at that point whose mean Kane energy is 1 eV or more lies 0.96 eV higher.", "Some polarisation reaches 1 per μm at 1.67 eV, and at 1.82 eV all of them do, a spread of 0.15 eV. By axis, it is first reached at 1.82 eV along a, 1.80 eV along b and 1.67 eV along c.", "Up to 9 eV, the mean ε₂, smoothed, has peaks of 14 at 2.8 eV and 17 at 4.0 eV.", "Light of 589 nm lies above the direct gap, so the index there is the real part of a complex one, which we haven't tested and which can change fast with the wavelength. The mean index rises by 0.2182 from 656 to 486 nm, for an Abbe number of 16.9, which doesn't count, since the crystal absorbs at or near those wavelengths.", "Sunlight (AM1.5G) offers 38.1 mA/cm² above the band gap of 1.24 eV, of which a film 500 nm thick on a mirror, with no reflection at its front, absorbs 21.0. With only the radiative loss of a perfect absorber with that gap, a film's efficiency would be 17.9%. That counts only direct absorption. With so indirect a gap a real film also absorbs with a phonon's help, as silicon does, and could be far more efficient. That is as uncertain as the absorption near the edge.", "The shift exceeds the gap that it corrects, so the strength of the absorption near the edge is uncertain. Where that absorption is strong, the index is uncertain too, even at long wavelengths. In a magnet one shift for all transitions is crude, and those within an ion's own shell, which colour many such crystals, are missing.", "The remaining notes are on the crystal's structure and ground state.", "The crystal's relaxation began in space group P6_3/mmc with 8 atoms in the primitive cell, and didn't keep that symmetry.", "A non-collinear magnetic order, of which none was calculated, is likely to be lower.", "Without a U, the gap in r²SCAN of a compound with moments on an open d shell can be several times too narrow."]}, "run_times": {"this_property": ["HSE06 single point with band energies (32 atoms, 24 k-points, bands at 3 k-points, spin-polarised): 6.2 min on 16 vCPUs (Intel Xeon).", "r²SCAN single point with independent-particle optics, 2 runs (32 atoms, 192 k-points, spin-polarised): 78 s (1 k-point for the optics, 119 empty bands) and 50 min (158 empty bands) on 16 vCPUs (AMD EPYC).", "Together these used 15 vCPU-hours."]}}